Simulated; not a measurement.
{"material": "amorphous Y₀.₆B₀.₄O₁.₅ on Si", "family": "amorphous insulators on silicon, germanium and other cubic channels", "design": {"channel": "Si", "host": "Y", "guest": "B", "share": 0.4, "nitrogen": 0}, "what": "one cell of amorphous Y₀.₆B₀.₄O₁.₅", "formula": "Y26B18O66", "method": "Quenched from the melt with the learned potential PET-MAD, which also gave the vibrations, and relaxed with its cell in r²SCAN (our DFT code). The gap with vibrations is from one snapshot, so its difference from the gap at rest is noisy. A gap is at Γ. It passes over one filled level for every 20 anions, and up to as many empty ones that are spread over fewer than ten atoms. The optical permittivity is from r²SCAN in VASP.", "check_against_measurements": {"summary": "This method failed its check, against internal photoemission from one group on 12 channels and photoemission from seven groups on silicon. Between channels, a change in the insulator's conduction edge over the channel's valence edge was 0.68 eV off (root mean square), where 0.5 was allowed and predicting no change gives 0.70. A change of insulator was 0.69 eV off for electrons, against 0.64, and 0.87 for holes, against 0.92. Without silica, both were about twice as far off as predicting no change. Against internal photoemission, the conduction edges of insulators other than silica lay 0.5 eV too low on silicon, on average, and 0.5 eV too high on germanium. Barriers for holes were 0.7 eV too high on average, and Al₂O₃'s and HfO₂'s on silicon 0.9 to 2.3 eV too high. Nine of the alloy channels weren't compared, SiGe among them. The channel's gap, which the barrier for electrons subtracts, is unchecked, as are the density, the permittivity and the bonds.", "properties": {}}, "caveats": ["By our own rule, a cell is partly crystallised if its cations' strongest Bragg peak is over half a perfect crystal's. Glassy ones have 0.15 to 0.4 of it, and some lie between.", "The hybrid's gaps of these glasses can miss those of real films by about 2 eV either way. Silica's is 9.9 eV against a measured 8.9 (Afanas'ev and Stesmans, 2000)."], "quench_ps": 14.7, "partly_crystallised": false, "density_g_cm3": 4.196, "optical_permittivity_zz": 3.204, "gap_ev": {"r2scan": 4.927, "hse06": 5.987, "dielectric_dependent_pbe0": 7.304, "dielectric_dependent_pbe0_with_vibrations": 6.998}, "cations": {"B": {"anions_around": 3.0, "median_bond_angstrom": 1.375}, "Y": {"anions_around": 7.115, "median_bond_angstrom": 2.344}}, "largest_force_left_ev_angstrom": 0.059, "structure_from_learned_potential": {"lattice_angstrom": [[11.288, 0.0, 0.0], [0.0, 11.288, 0.0], [0.0, 0.0, 11.288]], "sites_fractional": [["O", 0.6632, 0.1888, 0.1299], ["Y", 0.1134, 0.2828, 0.0916], ["O", 0.5105, 0.0292, 0.9694], ["O", 0.4634, 0.6604, 0.4153], ["O", 0.1192, 0.6519, 0.2925], ["Y", 0.1064, 0.7691, 0.9477], ["Y", 0.4811, 0.7543, 0.5946], ["Y", 0.5595, 0.7546, 0.9331], ["Y", 0.9864, 0.0894, 0.8549], ["O", 0.8164, 0.4914, 0.9274], ["Y", 0.5415, 0.6083, 0.2158], ["O", 0.5867, 0.8037, 0.2146], ["O", 0.49, 0.605, 0.0327], ["O", 0.3667, 0.4867, 0.2361], ["O", 0.4614, 0.6469, 0.7861], ["O", 0.5254, 0.3, 0.5818], ["B", 0.1934, 0.1351, 0.6409], ["O", 0.683, 0.2417, 0.465], ["Y", 0.773, 0.8164, 0.1735], ["O", 0.9506, 0.7275, 0.2126], ["B", 0.8865, 0.2185, 0.6191], ["B", 0.4109, 0.9668, 0.9901], ["B", 0.1946, 0.0316, 0.9806], ["O", 0.2642, 0.2286, 0.6876], ["O", 0.3947, 0.8512, 0.0045], ["O", 0.0426, 0.5798, 0.0277], ["O", 0.2921, 0.2863, 0.1884], ["B", 0.8262, 0.8769, 0.9272], ["O", 0.7039, 0.4291, 0.1358], ["O", 0.5617, 0.881, 0.7644], ["Y", 0.5801, 0.9634, 0.3394], ["B", 0.7606, 0.6016, 0.9304], ["O", 0.7521, 0.6303, 0.2805], ["O", 0.584, 0.5861, 0.6281], ["O", 0.1971, 0.0471, 0.2952], ["Y", 0.6824, 0.4268, 0.5692], ["O", 0.3015, 0.4295, 0.7344], ["B", 0.7423, 0.0927, 0.1132], ["O", 0.9155, 0.8061, 0.9646], ["O", 0.717, 0.8837, 0.9782], ["B", 0.2247, 0.3451, 0.6998], ["O", 0.1931, 0.4298, 0.9983], ["O", 0.1372, 0.8052, 0.1405], ["O", 0.5039, 0.1283, 0.4527], ["Y", 0.6716, 0.0461, 0.8418], ["Y", 0.3815, 0.4947, 0.9227], ["B", 0.7546, 0.8402, 0.4845], ["B", 0.4804, 0.9629, 0.7187], ["O", 0.6463, 0.2343, 0.8639], ["O", 0.1081, 0.3733, 0.6769], ["O", 0.8787, 0.3807, 0.3364], ["Y", 0.4741, 0.2676, 0.7705], ["O", 0.8466, 0.938, 0.8219], ["B", 0.1422, 0.5358, 0.9775], ["Y", 0.8877, 0.7472, 0.7387], ["O", 0.9318, 0.3441, 0.1387], ["O", 0.9694, 0.2746, 0.9185], ["O", 0.6405, 0.4873, 0.3828], ["Y", 0.3024, 0.9088, 0.2113], ["O", 0.8089, 0.5699, 0.4773], ["O", 0.9567, 0.1846, 0.5259], ["O", 0.4365, 0.0517, 0.2337], ["O", 0.2802, 0.7016, 0.5726], ["Y", 0.7654, 0.3037, 0.9937], ["B", 0.7367, 0.5657, 0.382], ["O", 0.1147, 0.1122, 0.0166], ["O", 0.8589, 0.3434, 0.621], ["O", 0.2275, 0.369, 0.4241], ["O", 0.8097, 0.101, 0.0114], ["O", 0.2063, 0.6076, 0.897], ["Y", 0.8681, 0.5389, 0.1378], ["O", 0.0905, 0.7818, 0.7383], ["B", 0.9443, 0.3178, 0.2581], ["Y", 0.2624, 0.5662, 0.3928], ["O", 0.4801, 0.3096, 0.2585], ["O", 0.311, 0.0424, 0.0227], ["Y", 0.1952, 0.8826, 0.6131], ["O", 0.08, 0.5622, 0.505], ["O", 0.4094, 0.3056, 0.9501], ["O", 0.3812, 0.9193, 0.6659], ["Y", 0.9607, 0.7081, 0.4242], ["Y", 0.0422, 0.3708, 0.4777], ["O", 0.8595, 0.1539, 0.7163], ["O", 0.8327, 0.7955, 0.5672], ["B", 0.5336, 0.5608, 0.7353], ["O", 0.5474, 0.4541, 0.7888], ["Y", 0.3246, 0.1775, 0.3701], ["O", 0.0329, 0.242, 0.2898], ["O", 0.1217, 0.0708, 0.7103], ["O", 0.0665, 0.8719, 0.4664], ["O", 0.6365, 0.8594, 0.5055], ["O", 0.7468, 0.0123, 0.2008], ["Y", 0.4604, 0.1856, 0.0888], ["B", 0.5686, 0.2172, 0.5025], ["Y", 0.0437, 0.0505, 0.4037], ["B", 0.4105, 0.754, 0.3581], ["O", 0.9777, 0.5822, 0.7475], ["B", 0.3758, 0.3691, 0.2278], ["O", 0.2061, 0.1028, 0.5243], ["Y", 0.6758, 0.3183, 0.2847], ["O", 0.1582, 0.9471, 0.9073], ["O", 0.7297, 0.6641, 0.8322], ["O", 0.7387, 0.6523, 0.0403], ["Y", 0.9411, 0.4066, 0.7863], ["B", 0.0746, 0.7275, 0.2095], ["O", 0.3496, 0.7234, 0.2588], ["O", 0.409, 0.8682, 0.3994], ["Y", 0.1626, 0.5936, 0.6863], ["O", 0.802, 0.8629, 0.3739], ["O", 0.5108, 0.0792, 0.7262]]}, "structure_after_r2scan": {"lattice_angstrom": [[10.745, -0.141, 0.292], [-0.141, 11.497, -0.353], [0.292, -0.353, 11.432]], "sites_fractional": [["O", 0.6825, 0.1926, 0.1365], ["Y", 0.1657, 0.301, 0.0737], ["O", 0.5153, 0.9976, 0.9822], ["O", 0.4874, 0.671, 0.4027], ["O", 0.1107, 0.6157, 0.2644], ["Y", 0.1313, 0.7943, 0.9428], ["Y", 0.4976, 0.7528, 0.5858], ["Y", 0.554, 0.7716, 0.9418], ["Y", 0.9859, 0.0968, 0.8294], ["O", 0.8032, 0.4912, 0.9318], ["Y", 0.5745, 0.6045, 0.209], ["O", 0.6085, 0.8107, 0.2245], ["O", 0.5015, 0.62, 0.0368], ["O", 0.4017, 0.4772, 0.2268], ["O", 0.4584, 0.6439, 0.8068], ["O", 0.4975, 0.2783, 0.5978], ["B", 0.1607, 0.1441, 0.6193], ["O", 0.6557, 0.2287, 0.4568], ["Y", 0.8011, 0.8358, 0.1668], ["O", 0.9568, 0.7368, 0.228], ["B", 0.8445, 0.199, 0.6216], ["B", 0.3943, 0.9649, 0.9879], ["B", 0.1957, 0.0556, 0.9484], ["O", 0.2089, 0.2133, 0.7143], ["O", 0.3517, 0.8538, 0.9928], ["O", 0.0201, 0.6115, 0.0057], ["O", 0.3139, 0.2798, 0.1882], ["B", 0.8453, 0.8906, 0.9379], ["O", 0.7074, 0.4378, 0.1505], ["O", 0.5703, 0.8806, 0.7615], ["Y", 0.5851, 0.9768, 0.34], ["B", 0.7639, 0.6049, 0.9509], ["O", 0.7777, 0.62, 0.3203], ["O", 0.5853, 0.5913, 0.6387], ["O", 0.1773, 0.0242, 0.3166], ["Y", 0.6505, 0.4133, 0.5808], ["O", 0.2895, 0.4069, 0.7574], ["B", 0.7623, 0.0986, 0.1076], ["O", 0.9406, 0.8579, 0.0001], ["O", 0.725, 0.8848, 0.982], ["B", 0.201, 0.3362, 0.7129], ["O", 0.1845, 0.4775, 0.0281], ["O", 0.1553, 0.7824, 0.1384], ["O", 0.4673, 0.115, 0.4584], ["Y", 0.6756, 0.0434, 0.8452], ["Y", 0.3786, 0.5064, 0.9379], ["B", 0.7642, 0.8634, 0.4835], ["B", 0.483, 0.9575, 0.7233], ["O", 0.6107, 0.2246, 0.9109], ["O", 0.0977, 0.3804, 0.6661], ["O", 0.9001, 0.3852, 0.3231], ["Y", 0.455, 0.2616, 0.7896], ["O", 0.8643, 0.9263, 0.8238], ["B", 0.1305, 0.5641, 0.9749], ["Y", 0.8742, 0.7428, 0.7265], ["O", 0.9547, 0.3491, 0.1204], ["O", 0.9439, 0.2787, 0.8748], ["O", 0.6388, 0.4765, 0.3996], ["Y", 0.2984, 0.8981, 0.2266], ["O", 0.8114, 0.5456, 0.5057], ["O", 0.9201, 0.1809, 0.5231], ["O", 0.4336, 0.0481, 0.2221], ["O", 0.2946, 0.6886, 0.573], ["Y", 0.7741, 0.3084, 0.9978], ["B", 0.7425, 0.5496, 0.4103], ["O", 0.117, 0.1433, 0.9754], ["O", 0.8014, 0.3145, 0.6479], ["O", 0.2564, 0.3762, 0.4052], ["O", 0.8203, 0.1034, 0.9968], ["O", 0.2062, 0.6142, 0.8868], ["Y", 0.8882, 0.5415, 0.1539], ["O", 0.0895, 0.7702, 0.7444], ["B", 0.9732, 0.3279, 0.2368], ["Y", 0.2737, 0.5643, 0.3772], ["O", 0.495, 0.2968, 0.2734], ["O", 0.3093, 0.0579, 0.0029], ["Y", 0.1986, 0.8621, 0.6173], ["O", 0.094, 0.5488, 0.4904], ["O", 0.3698, 0.3094, 0.9654], ["O", 0.3885, 0.9098, 0.6618], ["Y", 0.9636, 0.6781, 0.4258], ["Y", 0.0639, 0.3523, 0.4621], ["O", 0.8206, 0.1187, 0.7053], ["O", 0.8263, 0.7931, 0.5547], ["B", 0.5309, 0.5635, 0.7447], ["O", 0.5437, 0.4513, 0.7807], ["Y", 0.3109, 0.1755, 0.3554], ["O", 0.0701, 0.2642, 0.2637], ["O", 0.0983, 0.0424, 0.6433], ["O", 0.0779, 0.838, 0.4722], ["O", 0.6388, 0.8791, 0.4997], ["O", 0.7721, 0.0247, 0.1927], ["Y", 0.4775, 0.1826, 0.0815], ["B", 0.5384, 0.2032, 0.5056], ["Y", 0.0162, 0.0137, 0.4385], ["B", 0.4249, 0.7561, 0.3516], ["O", 0.9611, 0.5823, 0.7133], ["B", 0.4001, 0.3614, 0.2371], ["O", 0.169, 0.1794, 0.5094], ["Y", 0.696, 0.3173, 0.2937], ["O", 0.1617, 0.9701, 0.8704], ["O", 0.7338, 0.6696, 0.8598], ["O", 0.7589, 0.655, 0.0653], ["Y", 0.9114, 0.4183, 0.7697], ["B", 0.0813, 0.7122, 0.2053], ["O", 0.3538, 0.7161, 0.2618], ["O", 0.4121, 0.8698, 0.3947], ["Y", 0.1635, 0.5848, 0.6809], ["O", 0.8285, 0.9155, 0.391], ["O", 0.4999, 0.0737, 0.749]]}, "run_times": ["r²SCAN and HSE06 on the channel's crystal in our DFT code (8 atoms): 26 s on 16 vCPUs (Intel Xeon).", "melt, quench and vibrations of the glass with PET-MAD, 6 runs (110 atoms): 1,364 to 1,529 s each on 4 vCPUs (Intel Xeon).", "r²SCAN relaxation of the glass in our DFT code, 6 runs (110 atoms): 277 to 984 s each on 16 vCPUs (AMD EPYC, Intel Xeon).", "levels of the glass in our DFT code, once with HSE06 and twice with dielectric-dependent PBE0, 6 runs (110 atoms): 266 to 336 s each on 16 vCPUs (AMD EPYC).", "melt and quench of the insulator on the channel with PET-MAD, 10 runs (224 atoms): 528 to 1,653 s each on 16 vCPUs (AMD EPYC, Intel Xeon).", "r²SCAN relaxation of the stack in our DFT code, 10 runs (224 atoms): 111 to 186 s each on 16 vCPUs (AMD EPYC, Intel Xeon)."]}